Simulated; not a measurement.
{"compound": "Ni2(C8H20O4Sb)4", "formula": "C32H80Ni2O16Sb4", "g_per_mol": 1325.4, "ligands_with_charges_guessed_from_their_bond_lengths": {"C8H20O4Sb": "bound 2 by 2 O, 2 by 3 O to 2 metal atoms"}, "crystal": "The start is a measured structure (at 178 K, Bemm et al., 1995, doi:10.1107/S0108270195000783; COD 2003616). As it's used here, it's in P-1 and is made of molecules, with 1 C32H80Ni2O16Sb4 in a primitive cell.", "method": "Plane-wave PAW DFT in VASP 6.6.1, at 520 eV, without spin–orbit coupling. rev-vdW-DF2 relaxed the crystal, with its cell and in its starting symmetry unless a mode at Γ proved clearly unstable, and the free molecule. r²SCAN-D4, r²SCAN+rVV10 and, in all but the dearest crystals, PBE0-D4 are single points on those structures. The compound is taken to stay this crystal and to evaporate whole: melting, other crystal forms, the loss of a ligand and decomposition weren't calculated, so a value doesn't show that it can be sublimed. Each molecule is in a cube that keeps it over 9 Å from its images, with a dipole correction. The crystal's k-mesh is 2×2×2 for its energies, in a primitive cell of 9.1×12.0×12.5 Å, and repeats over at least 10.5 Å for its relaxation. PBE0's exact exchange is cut off at 7 Å in both phases. No other size of molecule was tried in the vapour. Its vibrations weren't calculated, so it has no vapour pressure, and the crystal's stability is untested.", "known_errors": ["In a check against measurements, rev-vdW-DF2 met our marks for enthalpies and temperatures, but missed our mark for changes between like compounds. They're mostly halides, carbonyls, cyclopentadienyls and β-diketonates, with no amide or alkoxide. Some vibrations, single points and gases' shapes were redone after its first scores.", "On 69 measured crystals the enthalpy's mean error was 13% in rev-vdW-DF2, 13% in r²SCAN-D4, 19% in r²SCAN+rVV10 and 11% in PBE0-D4, with biases of +8%, +3%, +17% and +3%. Part of that is the measurements', as two of one compound differ by 13% on average, in the 39 that have several. In rev-vdW-DF2 the change between 92 like pairs was off by 14 kJ/mol (81% of its mean size), with the right sign in 40 of the 53 changes of 10 kJ/mol or more.", "On 29, the kelvins at which a measured pressure is reached were off by 8%, 12%, 8% and 12%, in that order of methods, and the pressures by a mean 1.0, 1.6, 1.0 and 1.7 powers of ten. For the 16 metal-organics, hypothetical packings included, log10 of the calculated pressure over the measured one averaged +1.2, +1.9, +0.1 and +2.4, and 9 M(acac)3's entropies of sublimation were 12 to 20% too high, which r²SCAN+rVV10's high enthalpies offset.", "Hypothetical packings were off by 24% in 25 enthalpies and 15% in 6 temperatures, in rev-vdW-DF2. The worst temperature, ZrBr4's, was off by -44%.", "A second DFT program, our DFT code, repeated 44 early crystals' static energies on the same structures. It differed by a mean 1.5% in r²SCAN+rVV10, but was always lower in rev-vdW-DF2: by 4 to 7% for compounds with carbon, and by up to 18% for halides.", "In small crystals, 680 eV (six tested) or finer grids (five) moved the static energies by 0.6% at most. Another 3 Å on the least vacuum and the mesh's least repeat (eleven) moved them by up to 0.3%, or 2% in SbI3. A larger cell for the vibrations moved six crystals' entropies by up to 1.6%, and their lowest optical modes by up to 7%, but in 39 whose first cell had forces of over 0.04 eV/Å it moved the entropy by up to 6%, and in 17 of those a low mode by 10 to 58%. ", "For a random 30 early molecules of over 35 atoms, a longer search of the gas's shapes, from another seed, gained at most 0.6 kJ/mol (0.3% of the static energy). "], "spin": {"net_unpaired_electrons": "0 (opposed spins)", "about": "The lowest that was found in r²SCAN, for the molecule in its starting shape. It's held in both phases, with the crystal's molecules parallel. The others may differ in a metal's own spin, and so needn't be a ladder of couplings. The monomer's spin was chosen separately.", "others_in_kJ_per_mol_above_it": {"4": 1, "2": 83, "0": 340, "6": 380}}, "sublimation": [{"change": "Ni2(C8H20O4Sb)4, crystal → Ni2(C8H20O4Sb)4, gas", "static_energy_kJ_per_mol": {"rev-vdW-DF2": 262.7, "r²SCAN-D4": 233.6, "r²SCAN+rVV10": 274.8, "PBE0-D4": 221.5, "range": "53.3 kJ/mol, 21% of their mean size"}, "enthalpy_at_298_K_kJ_per_mol_guessed_as_2RT_less": {"rev-vdW-DF2": 257.8, "r²SCAN-D4": 228.6, "r²SCAN+rVV10": 269.9, "PBE0-D4": 216.5, "range": "53.4 kJ/mol, 22% of their mean size"}}, {"change": "1/2 Ni2(C8H20O4Sb)4, crystal → NiC16H40O8Sb2 (the monomer), gas", "static_energy_kJ_per_mol": {"rev-vdW-DF2": 205.9, "r²SCAN-D4": 206.5, "r²SCAN+rVV10": 232.5, "PBE0-D4": 202.7, "range": "29.8 kJ/mol, 14% of their mean size"}, "enthalpy_at_298_K_kJ_per_mol_guessed_as_2RT_less": {"rev-vdW-DF2": 201.0, "r²SCAN-D4": 201.6, "r²SCAN+rVV10": 227.5, "PBE0-D4": 197.8, "range": "29.7 kJ/mol, 14% of their mean size"}}], "parts_of_the_first_static_energy_kJ_per_mol": {"parting_the_rigid_molecules_in_rev-vdW-DF2": 270.7, "their_relaxing_in_the_gas_in_rev-vdW-DF2": -8.0, "the_D4_term_of_r²SCAN-D4": 159.1, "the_D4_term_of_PBE0-D4": 252.0}, "in_rev-vdW-DF2": {"mean_bonds_Å": {"measured": {"Ni–O": 2.079}, "relaxed_crystal": {"Ni–O": 2.078}, "gas": {"Ni–O": 2.083}}, "crystal": {"density_g_per_cm3": 1.829, "short_contacts_between_molecules_Å": {"Sb···H": 3.2, "O···H": 2.43, "H···H": 2.24}, "space_group": "P-1", "hall_symbol": "-P 1", "cell_Å_and_degrees": [9.064, 12.021, 12.497, 63.911, 80.361, 88.978], "fractional_sites": "Sb 0.9403 0.2846 0.1961; Sb 0.1736 0.2063 0.7862; Ni 0.9715 0.0897 0.0685; O 0.9549 0.2378 0.3744; O 0.7182 0.2583 0.2502; O 0.3992 0.2484 0.7533; O 0.8749 0.2475 0.0519; O 0.0067 0.1096 0.2206; O 0.1682 0.1879 0.9568; O 0.7844 0.9724 0.1751; O 0.9552 0.0866 0.9043; C 0.0379 0.3864 0.4388; C 0.4844 0.3147 0.3250; C 0.6283 0.3464 0.6140; C 0.6960 0.3792 0.9346; C 0.1958 0.0128 0.3478; C 0.2766 0.3885 0.9267; C 0.6282 0.9620 0.3615; C 0.6797 0.0826 0.9129; C 0.0825 0.2915 0.3910; C 0.6438 0.2851 0.3458; C 0.4597 0.3535 0.6428; C 0.8595 0.3589 0.9485; C 0.0316 0.0145 0.3353; C 0.2800 0.2481 0.9875; C 0.6461 0.0083 0.2255; C 0.8328 0.1414 0.8411; H 0.1367 0.4253 0.4549; H 0.9573 0.3431 0.5246; H 0.9841 0.4637 0.3733; H 0.4204 0.3357 0.3964; H 0.4259 0.2351 0.3250; H 0.4849 0.3954 0.2368; H 0.6765 0.4242 0.5266; H 0.6551 0.2591 0.6086; H 0.6823 0.3510 0.6848; H 0.6864 0.4700 0.8581; H 0.6465 0.3065 0.9180; H 0.6306 0.3769 0.0183; H 0.2324 0.0992 0.3488; H 0.2686 0.0037 0.2724; H 0.2103 0.9337 0.4336; H 0.3582 0.4300 0.9572; H 0.1648 0.4182 0.9493; H 0.3067 0.4262 0.8275; H 0.5222 0.9922 0.3951; H 0.7205 0.0001 0.3851; H 0.6236 0.8597 0.4091; H 0.5931 0.1307 0.8593; H 0.6580 0.0905 0.9983; H 0.6701 0.9838 0.9344; H 0.1420 0.2170 0.4552; H 0.1652 0.3373 0.3049; H 0.6439 0.2045 0.4346; H 0.7024 0.3639 0.3483; H 0.4357 0.4411 0.6503; H 0.4079 0.3579 0.5665; H 0.9068 0.4396 0.9560; H 0.9279 0.3595 0.8657; H 0.9629 0.0292 0.4089; H 0.9907 0.9250 0.3424; H 0.3917 0.2200 0.9623; H 0.2542 0.2113 0.0869; H 0.6531 0.1105 0.1802; H 0.5511 0.9724 0.2026; H 0.8374 0.2415 0.8175; H 0.8522 0.1352 0.7544"}, "gas": {"Ni2(C8H20O4Sb)4": {"search": "The learned potential OrbMol-v2 relaxed 48 shaken starts, with any groups turned, and no other isomer tried. DFT relaxed the shape that it has in the crystal's start, and the potential's lowest. The first ended lower. ", "ligand_atoms_at_bonding_distance": "Ni has 6 O (×2)", "dipole_D": 0.0, "structure_Å": "Sb -4.056 1.216 2.717; Sb 4.056 -1.216 -2.717; Sb -1.647 0.397 -2.400; Sb 1.647 -0.397 2.400; Ni -1.320 0.339 0.952; Ni 1.320 -0.339 -0.952; O -4.049 2.507 4.324; O -3.932 -0.285 4.021; O 4.049 -2.507 -4.324; O 3.932 0.285 -4.021; O -1.919 2.158 -3.379; O 1.919 -2.158 3.379; O -3.177 -0.332 1.391; O -2.038 1.664 2.412; O 3.177 0.332 -1.391; O 2.038 -1.664 -2.412; O -2.028 1.408 -0.674; O -0.354 -0.732 2.427; O 0.354 0.732 -2.427; O 2.028 -1.408 0.674; O -0.730 -0.870 -0.666; O 0.730 0.870 0.666; C -5.916 3.807 5.162; C -4.713 -1.587 5.869; C 5.916 -3.807 -5.162; C 4.713 1.587 -5.869; C -2.116 3.240 -5.523; C 2.116 -3.240 5.523; C -4.459 -2.374 1.048; C -1.251 3.936 2.868; C 4.459 2.374 -1.048; C 1.251 -3.936 -2.868; C -4.253 2.422 -1.028; C -0.864 -0.831 4.836; C 0.864 0.831 -4.836; C 4.253 -2.422 1.028; C -0.818 -3.150 0.308; C 0.818 3.150 -0.308; C -4.749 3.735 4.186; C -4.393 -0.186 5.376; C 4.749 -3.735 -4.186; C 4.393 0.186 -5.376; C -2.680 2.184 -4.586; C 2.680 -2.184 4.586; C -4.158 -0.956 0.578; C -1.293 2.486 3.325; C 4.158 0.956 -0.578; C 1.293 -2.486 -3.325; C -2.798 2.634 -0.643; C -0.986 -1.506 3.482; C 0.986 1.506 -3.482; C 2.798 -2.634 0.643; C -1.223 -2.221 -0.820; C 1.223 2.221 0.820; H -6.424 4.783 5.097; H -5.557 3.666 6.192; H -6.652 3.016 4.945; H -5.045 -1.559 6.919; H -3.826 -2.236 5.802; H -5.513 -2.039 5.262; H 6.424 -4.783 -5.097; H 5.557 -3.666 -6.192; H 6.652 -3.016 -4.945; H 5.045 1.559 -6.919; H 3.826 2.236 -5.802; H 5.513 2.039 -5.262; H -2.718 3.303 -6.443; H -1.078 3.005 -5.799; H -2.127 4.225 -5.031; H 2.718 -3.303 6.443; H 1.078 -3.005 5.799; H 2.127 -4.225 5.031; H -5.251 -2.828 0.429; H -3.563 -3.011 0.990; H -4.793 -2.355 2.096; H -2.265 4.364 2.864; H -0.835 4.030 1.853; H -0.631 4.536 3.554; H 5.251 2.828 -0.429; H 3.563 3.011 -0.990; H 4.793 2.355 -2.096; H 2.265 -4.364 -2.864; H 0.835 -4.030 -1.853; H 0.631 -4.536 -3.554; H -4.800 3.376 -0.956; H -4.743 1.696 -0.364; H -4.338 2.066 -2.067; H -1.354 -1.450 5.605; H -1.358 0.150 4.830; H 0.190 -0.704 5.134; H 1.354 1.450 -5.605; H 1.358 -0.150 -4.830; H -0.190 0.704 -5.134; H 4.800 -3.376 0.956; H 4.743 -1.696 0.364; H 4.338 -2.066 2.067; H -1.199 -4.162 0.093; H -1.238 -2.816 1.264; H 0.273 -3.202 0.411; H 1.199 4.162 -0.093; H 1.238 2.816 -1.264; H -0.273 3.202 -0.411; H -4.051 4.574 4.377; H -5.129 3.876 3.147; H -3.612 0.281 6.004; H -5.284 0.464 5.450; H 4.051 -4.574 -4.377; H 5.129 -3.876 -3.147; H 3.612 -0.281 -6.004; H 5.284 -0.464 -5.450; H -3.740 2.417 -4.357; H -2.676 1.193 -5.092; H 3.740 -2.417 4.357; H 2.676 -1.193 5.092; H -5.103 -0.365 0.604; H -3.837 -0.947 -0.484; H -1.749 2.428 4.326; H -0.276 2.058 3.394; H 5.103 0.365 -0.604; H 3.837 0.947 0.484; H 0.276 -2.058 -3.394; H 1.749 -2.428 -4.326; H -2.330 3.368 -1.317; H -2.717 3.001 0.393; H -2.045 -1.580 3.196; H -0.528 -2.508 3.502; H 2.045 1.580 -3.196; H 0.528 2.508 -3.502; H 2.330 -3.368 1.317; H 2.717 -3.001 -0.393; H -2.325 -2.191 -0.893; H -0.857 -2.616 -1.783; H 2.325 2.191 0.893; H 0.857 2.616 1.783"}, "NiC16H40O8Sb2 (the monomer)": {"search": "The learned potential OrbMol-v2 relaxed 72 shaken starts, with its groups turned and its ligands swung about the metal. DFT relaxed the shape that it has in the crystal's start, and the potential's lowest. The second ended lower, by 7.7 kJ/mol. The potential then pulled loose donor atoms onto the metal, and searched again if that helped. DFT relaxed the result, which gained under 0.3 kJ/mol, if anything.", "net_unpaired_electrons": 2, "ligand_atoms_at_bonding_distance": "Ni has 5 O and 1 Sb", "dipole_D_in_r²SCAN": 2.34, "structure_Å": "Sb -1.321 -2.679 0.363; Sb 0.917 2.896 -0.574; Ni -0.301 0.252 -0.708; O -2.607 -2.815 1.957; O 0.254 -2.454 1.581; O 2.947 2.673 -0.379; O 0.998 1.401 -1.978; O 0.052 -1.583 -1.065; O -1.782 -0.671 0.294; O 0.647 1.338 0.741; O -1.140 2.076 -0.786; C -3.403 -4.746 3.190; C 0.758 -4.402 2.968; C 4.812 4.068 -1.048; C 2.280 2.116 -3.921; C 2.460 -2.014 -0.892; C -2.095 0.360 2.507; C 1.929 1.551 2.798; C -2.511 1.298 -2.653; C -3.565 -3.867 1.958; C 0.269 -2.961 2.922; C 3.725 3.808 -0.014; C 2.153 1.109 -2.791; C 1.161 -2.263 -1.645; C -2.714 0.002 1.168; C 1.707 0.745 1.531; C -1.858 2.483 -1.955; H -4.182 -5.525 3.220; H -3.484 -4.138 4.104; H -2.418 -5.239 3.193; H 0.832 -4.757 4.009; H 1.749 -4.492 2.496; H 0.061 -5.066 2.431; H 5.451 4.910 -0.740; H 5.444 3.175 -1.168; H 4.368 4.308 -2.027; H 3.128 1.857 -4.573; H 1.363 2.138 -4.530; H 2.460 3.127 -3.521; H 2.709 -0.943 -0.890; H 2.361 -2.350 0.150; H 3.289 -2.560 -1.372; H -1.223 1.012 2.361; H -1.790 -0.549 3.046; H -2.836 0.895 3.125; H 2.705 1.073 3.416; H 1.004 1.616 3.391; H 2.267 2.573 2.561; H -3.094 1.639 -3.524; H -1.746 0.589 -3.011; H -3.185 0.763 -1.968; H -4.582 -3.426 1.943; H -3.483 -4.495 1.042; H 0.958 -2.307 3.490; H -0.730 -2.878 3.383; H 3.092 4.718 0.096; H 4.184 3.623 0.977; H 3.063 1.102 -2.169; H 1.993 0.095 -3.195; H 0.935 -3.350 -1.654; H 1.255 -1.953 -2.704; H -3.024 0.912 0.629; H -3.589 -0.653 1.309; H 1.362 -0.278 1.756; H 2.633 0.690 0.938; H -1.187 3.000 -2.673; H -2.631 3.213 -1.645"}}}, "run_times": ["r²SCAN single point on a molecule, to choose its spin, in VASP, 7 runs (67 to 134 atoms): 134 to 1,401 s each on 32 vCPUs (AMD EPYC, Intel Xeon).", "rev-vdW-DF2 relaxation of a crystal and its cell in VASP (134 atoms): 1,497 s on 16 vCPUs (AMD EPYC).", "single points on a crystal, up to r²SCAN+rVV10, in VASP (134 atoms): 1,384 s on 16 vCPUs (AMD EPYC).", "single points on a crystal, up to PBE0, in VASP (134 atoms): 29,966 s on 32 vCPUs (AMD EPYC).", "rev-vdW-DF2 single point on a molecule in its crystal's shape, in VASP (134 atoms): 674 s on 32 vCPUs (AMD EPYC).", "a search of a molecule's shapes, with the learned potential OrbMol-v2, 7 runs (67 to 134 atoms): 199 to 1,396 s each on 8 vCPUs (AMD EPYC, Intel Xeon).", "rev-vdW-DF2 relaxation of a molecule in VASP, 9 runs (67 to 134 atoms): 824 to 25,195 s each on 32 vCPUs (AMD EPYC, Intel Xeon).", "single points on a molecule, up to r²SCAN+rVV10, in VASP, 3 runs (67 to 134 atoms): 550 to 2,761 s each on 32 vCPUs (AMD EPYC, Intel Xeon).", "single points on a molecule, up to PBE0, in VASP, 2 runs (67 to 134 atoms): 1,445 to 3,734 s each on 32 vCPUs (AMD EPYC, Intel Xeon)."]}